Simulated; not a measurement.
{"formula": "LuNbO4", "space_group": "I4_1/a", "property": "point defect", "of": {"defect": "Nb vacancy"}, "method": {"name": "r²SCAN supercell at one k-point, searched from several starting structures in PBEsol, corrected for its size, and set against HSE06's band edges", "program": "VASP 6.6.1, with our DFT code for the band edges and the permittivity, and pydefect 0.10.1 for the correction"}, "notes": ["Charges from +3 to −5 were calculated, in a supercell of 60 atoms whose images lie 9.8 Å apart. There, at one mean-value k-point, away from Γ, VASP relaxed 57 defect structures with PBEsol, and then, with r²SCAN, the best at each charge that the defect held. A relaxation stops, often at its first step in the second functional, once it is predicted to gain under 4 meV more in the first or 8 meV in the second, and that gain is counted. One that runs out of steps may have up to 50 meV left. The size correction (after Kumagai and Oba) uses a static permittivity of 15 to 23 by axis.", "Each charge's spin was chosen at a k-point that splits degenerate levels, and in PBEsol unless another came close there, so a higher one may be the true one. Only the nearest neighbours are listed, so longer bonds may be left out.", "The remaining notes are on the crystal's structure and ground state.", "In a wide-gap oxide of Ti, V, Nb, Ta, Mo or W, the gap in r²SCAN is typically 0 to 15% below the measured edge of absorption, by our tests."], "caution": "Some of these results are doubtful; see the notes after them.", "structure": {"origin_choice": 2, "cell": {"a": 5.134, "c": 10.816}, "sites": [["Lu", "4a", 0, 0.25, 0.125], ["Nb", "4b", 0, 0.25, 0.625], ["O", "16f", 0.1828, 0.0024, 0.2845]], "relaxed_in": "r²SCAN", "starting_structure": "a guess, made by putting other elements into another crystal's structure, and relaxing or resizing it with learned potentials"}, "values": {"stable_charges": null, "transition_levels": null}, "ground_state": {"method": "r²SCAN", "program": "our DFT code", "energy_above_hull_meV_per_atom": 0, "magnetic_order": "none"}, "notes_on_the_results": {"notes": ["The band edges are HSE06's, by our DFT code, 5.4 eV apart. Aligned by the mean electrostatic potential, HSE06's valence-band top lies 0.72 eV below r²SCAN's, and its conduction-band bottom 0.46 eV above r²SCAN's, whose gap is 4.16 eV with the supercell's settings. Unless it is said below, a deep level stays put while those edges move, so its depth changes by that edge's shift.", "The defect's levels aren't settled, since at a charge of 0 a run didn't finish or didn't settle.", "The study goes on without counting those runs of the defect, so none of the numbers below is settled. That leaves no calculated state at a charge of 0, though one there may be stable. It may lie far lower, so any formation energy below may be far too high, and any charge beyond those that were calculated is a guess. As the Fermi level rises through the gap, the defect's charge goes from +3 to +2, then +1, then −1, then −2, then −5. (+3/+2) lies 0.04 eV above the valence-band top and 5.31 eV below the conduction-band bottom. (+2/+1) lies 1.47 eV above the valence-band top and 3.88 eV below the conduction-band bottom. (+1/−1) isn't settled: at a charge of 0, a state that holds its hole may be missing. Whatever that state's energy, the charges +1 and −1 cross 1.99 eV above the valence-band top and 3.36 eV below the conduction-band bottom, so the acceptor level is at least that deep. The charge of +1 may not be stable at all, since the state at a charge of 0 may lie lower. (−1/−2) lies 2.21 eV above the valence-band top and 3.14 eV below the conduction-band bottom. (−2/−5) lies 2.54 eV above the valence-band top and 2.81 eV below the conduction-band bottom. It takes more than one electron at once (negative U), and there the charge −3 lies 0.23 eV higher and −4 lies 0.46 eV higher.", "At a charge of −5, its 4 nearest O (at first 1.88 Å away) move about 0.25 Å outwards. At a charge of −2, with one unpaired electron and 91% of the atoms' spin on two O, one O atom nearby moves 1.3 Å, and then has 1 O at 1.33 Å, while one other O atom moves 0.7 Å. At a charge of −1, with two unpaired electrons and 85% of the atoms' spin on two O, one O atom nearby moves 1.7 Å, into the empty site, and then has 1 O at 1.25 Å. At a charge of +1, with two unpaired electrons and 92% of the atoms' spin on four O, one O atom nearby moves 1.2 Å, and then has 1 O at 1.33 Å, while 3 other O atoms move 0.7 to 1.2 Å, and 4 atoms have between them formed 2 O–O bonds of 1.33 Å. At a charge of +2, with three unpaired electrons and 90% of the atoms' spin on four O, one O atom nearby moves 1.6 Å, into the empty site, and then has 1 O at 1.24 Å, while one other O atom moves 1.3 Å, and 4 atoms have between them formed 2 O–O bonds of 1.24 to 1.33 Å.", "Formation energy, not settled: 3.94 eV with the Fermi level in mid-gap (2.01 eV at the valence-band top and −9.44 eV at the conduction-band bottom), under the conditions of growth that favour the defect most, with a chemical potential, counted from the element at 0 K, of −8.14 eV for Nb, in equilibrium with O₂ gas at 1000 K and 1 bar and solid Lu₂O₃ from the Materials Project. Under the conditions that favour it least, it costs 8.01 eV more. Where the energy is below zero, the defect would form until it had moved the Fermi level.", "At a charge of −3 the defect can capture a hole from the valence-band top, which frees 2.76 eV. Its luminescence isn't settled, since its levels aren't, so these numbers are only for information. The atoms then move, by 3.4 amu^½ Å in mass-weighted distance, and give 1.24 eV to phonons, so the emission peaks at 1.52 eV. Of that relaxation, 0.32 eV is the correction for the cell's size, mostly for the ions' polarisation beyond it. The motion and its forces are only those within the cell. By the forces that set off that motion, the phonons' mean energy is 61 meV, and so the Huang–Rhys factor is 20. That makes the band 0.65 eV wide at half its height in the cold, and 0.71 eV at 300 K. The two states' parabolas cross 0.46 eV up, which is the classical barrier to capture without light. Any error in HSE06's gap passes into these energies. This capture is at the level (−2/−3), 2.76 eV above the valence-band top and 2.59 eV below the conduction-band bottom. That isn't among the levels above, since the state at a charge of −3 misses being stable by 0.23 eV where it comes nearest. In that state, one O atom nearby moves 1.3 Å, and then has 1 O at 1.47 Å, while one other O atom moves 0.7 Å.", "At a charge of −1 at least one starting structure didn't settle, or rearranged the whole cell, and is left out. At a charge of −3 or above, the vacancy's holes can bond the anions around it in many ways. So further starting structures brought those anions together, or moved one towards the empty site. The most promising new structures, if any, were also relaxed in r²SCAN, and count where it finds them clearly lower. A still lower one isn't ruled out. The spin isn't settled, since with one unpaired electron the charge of +2 lies only about 0.02 eV higher than with three. That near the valence-band top, and at so high a charge, (+3/+2) may not lie in the gap at all, given the error of the correction for the cell's size. At a charge of −5 the correction for the cell's size is 2.8 eV. It takes the charge as a point, and hasn't been tested here at so high a charge, so what rests on that state is less sure than usual.", "Another form of this crystal is 2 meV per atom lower, so this one may be unstable to a distortion that this supercell can't hold."], "on_the_method": {"known_error": "This sort of defect wasn't checked systematically, but donors' levels deeper than 0.1 eV were 0.4 eV from measured ones on average, and anion vacancies' 0.6 eV; formation energies were 0.5 eV off for Schottky and Frenkel pairs, nearly all in halides, and a like calculation of neutral oxygen vacancies was 0.8 eV off."}}, "run_times": {"this_property": ["Our DFT code, r²SCAN single point (12 atoms, 75 k-points): 7 s on 4 vCPUs (AMD EPYC).", "Our DFT code, HSE06 single point with band energies (12 atoms, 32 k-points, bands at 2 k-points): 26 s on 16 vCPUs (AMD EPYC).", "Our DFT code, r²SCAN single point with band energies (12 atoms, 128 k-points, bands at 4 k-points): 8 s on 4 vCPUs (AMD EPYC).", "Our DFT code, r²SCAN DFPT Γ-point phonons, permittivity and Born charges with their ground state (12 atoms, 75 k-points, further k-points of its own for the field's response): 24 s on 16 vCPUs (AMD EPYC).", "pydefect, finite-size charge corrections, 71 runs: 2 to 4 s each on 4 vCPUs, summing to 2.7 min.", "Its runs, timed or not, include those on the perfect crystal, and any on an element, but not those behind its hull of competing phases."]}}